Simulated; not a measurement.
{"formula": "TlTiSbO6", "space_group": "P312", "property": "band gap", "method": {"name": "HSE06, without phonons or spin–orbit coupling, but for the values that name the coupling", "program": "dft", "known_error": "In our tests on 25 oxides of early transition metals to which it gave 2 to 4 eV, HSE06 missed the measured gap, mostly an edge of absorption, by 0.4 eV on average, and was usually too wide."}, "notes": ["HSE06's band edges were sought on its k-mesh, at points where the ground state's bands lie at or near their edges, and where its own levels pointed to a narrower gap. So a place that symmetry doesn't fix is usually taken from those bands, and is only rough.", "The change that spin–orbit coupling makes to the gap is from HSE06 made self-consistent with it.", "Coordinates of k are in the reciprocal axes of the conventional cell."], "structure": {"cell": {"a": 5.209, "c": 4.699}, "sites": [["Tl", "1a", 0, 0, 0], ["Ti", "1d", "1/3", "2/3", 0.5], ["Sb", "1f", "2/3", "1/3", 0.5], ["O", "6l", 0.0026, 0.3645, 0.2746]], "relaxed_in": "r²SCAN", "starting_structure": "a calculated one, made by putting other elements into a structure from the Materials Project or the Crystallography Open Database and relaxing it with the learned potential PET-OMat"}, "values": {"band_gap_eV": 2.98, "gap_type": "indirect", "valence_top_at": "near k = (0.33, 0.33, 0.17)", "conduction_bottom_at": "Γ", "least_direct_gap_eV": 3.2, "least_direct_gap_at": "Γ", "band_gap_with_spin_orbit_eV": 2.95, "least_direct_gap_with_spin_orbit_eV": 3.22}, "ground_state": {"method": "r²SCAN", "program": "dft", "energy_above_hull_meV_per_atom": 31, "band_gap_eV": 2.03, "band_gap_with_spin_orbit_eV": 2.04, "magnetic_order": "none"}, "run_times": {"this_property": ["HSE06 single point with band energies, 2 runs (9 atoms): 15 s (4×4×4 k-mesh, bands at 2 k-points) and 25 s (96 k-points, bands at 3 k-points) on 16 vCPUs.", "HSE06+SOC single point with band energies (9 atoms, 4×4×4 k-mesh, bands at 2 k-points): 99 s on 16 vCPUs (Intel Xeon).", "Together these used 37 vCPU-minutes."]}}